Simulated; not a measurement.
{"formula": "Y2Ir4Ga3Ge", "space_group": "P-4m2", "property": "Mössbauer parameters", "of": {"nucleus": "193Ir"}, "method": {"name": "r²SCAN", "program": "dft", "known_error": "These runs use's own PAW data, which differ from the ground state's."}, "notes": ["Spin–orbit coupling is left out, which can move the gradients at and beside Ir. In our tests it moved some heavy elements' by next to nothing, and Bi's in Bi₂Se₃ by over half."], "structure": {"cell": {"a": 4.255, "c": 9.908}, "sites": [["Y", "2g", 0, 0.5, 0.2364], ["Ir", "1a", 0, 0, 0], ["Ir", "1b", 0.5, 0.5, 0], ["Ir", "2g", 0, 0.5, 0.6269], ["Ga", "1c", 0.5, 0.5, 0.5], ["Ga", "2g", 0, 0.5, 0.8719], ["Ge", "1d", 0, 0, 0.5]], "relaxed_in": "r²SCAN", "starting_structure": "a calculated one from the Alexandria database"}, "values": {"sites": {"Ir1": {"isomer_shift_mm_per_s": -0.11, "quadrupole_splitting_mm_per_s": 4.17, "Vzz_1e21_V_per_m2": 27.1, "asymmetry": 0, "Vzz_axis": "along c"}, "Ir2": {"isomer_shift_mm_per_s": -0.1, "quadrupole_splitting_mm_per_s": 4.24, "Vzz_1e21_V_per_m2": 27.5, "asymmetry": 0, "Vzz_axis": "along c"}, "Ir3": {"isomer_shift_mm_per_s": 1.02, "quadrupole_splitting_mm_per_s": 1.1, "Vzz_1e21_V_per_m2": 6.56, "asymmetry": 0.72, "Vzz_axis": "at right angles to c"}}, "mean_isomer_shift_mm_per_s": 0.46}, "ground_state": {"method": "r²SCAN", "program": "dft", "energy_above_hull_meV_per_atom": 39, "magnetic_order": "none"}, "notes_on_the_results": {"notes": ["The parameters are for atoms at rest. Velocities are for the γ ray of 73 keV. The splitting has the sign of eQVzz, for the ground level's tabulated quadrupole moment Q of +751 mb (Stone, IAEA, INDC(NDS)-0833, 2021). A site's number counts its element's sites in the structure's order.", "By Löwdin's projections in the DFT code, Ir1's d orbitals hold 8.12 electrons, and dxy + dx²−y² − (dxz + dyz)/2 − dz² is −0.17, with z along the axis of Vzz; Ir2's d orbitals hold 8.12 electrons, and dxy + dx²−y² − (dxz + dyz)/2 − dz² is −0.17, with z along the axis of Vzz; Ir3's d orbitals hold 8.20 electrons, and dxy + dx²−y² − (dxz + dyz)/2 − dz² is −0.04, with z along the axis of Vzz. These counts move charge from anions to cations, so they compare only between sites with like neighbours, and to about 0.03 electron. A positive imbalance makes Vzz more positive, but uneven p orbitals, which aren't counted, often outweigh it.", "The isomer shift is against Ir metal, from the density at the nucleus by a straight line that is fitted to the measured shifts of 7 sites. So few sites make the known error itself unsure, and five of them are complex ions, which we calculated in salts of our own choice."]}, "run_times": {"this_property": ["r²SCAN single point with electric field gradients (10 atoms, 2,250 k-points): 1.9 min on 4 vCPUs (Intel Xeon).", "r²SCAN single point with electric field gradients on a coarser k-mesh as a check (10 atoms, 1,024 k-points): 75 s on 4 vCPUs (Intel Xeon).", "r²SCAN single point (10 atoms, 486 k-points): 34 s on 4 vCPUs (AMD EPYC).", "Together these used 15 vCPU-minutes."]}}